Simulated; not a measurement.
{"formula": "ScHf3", "space_group": "Pmmn", "property": "electric field gradients and quadrupole couplings", "method": {"name": "r²SCAN", "program": "dft", "known_error": "In our tests on 74 crystals, 83 quadrupole couplings of various elements lay typically 10% from the measured ones, and within 25% four times in five, though small ones can be far off."}, "notes": ["The gradients are for atoms at rest. Vzz is the tensor's principal value of largest size. A coupling is the size of eQVzz/h, for the isotope's tabulated quadrupole moment Q (Stone, IAEA, INDC(NDS)-0833, 2021). A site's number counts its element's sites in the structure's order.", "Spin–orbit coupling is left out, which can move the gradients at and beside Hf. In our tests it moved some heavy elements' by next to nothing, and Bi's in Bi₂Se₃ by over half."], "caution": "Some of these results are doubtful; see the notes after them.", "structure": {"origin_choice": 2, "cell": {"a": 5.044, "b": 6.436, "c": 5.58}, "sites": [["Sc", "2a", 0.25, 0.25, 0.1633], ["Hf", "2b", 0.25, 0.75, 0.1702], ["Hf", "4e", 0.25, 0.0014, 0.6663]], "relaxed_in": "r²SCAN", "starting_structure": "a calculated one from the Open Quantum Materials Database"}, "values": {"sites": {"Sc": {"Vzz_1e21_V_per_m2": 2.11, "asymmetry": 0.14, "Vzz_axis": "along a", "isotope": "45Sc", "quadrupole_coupling_size_MHz": 11.2, "highest_NQR_line_MHz": 2.4}, "Hf1": {"Vzz_1e21_V_per_m2": 11.3, "asymmetry": 0.78, "isotope": "177Hf", "quadrupole_coupling_size_MHz": 920, "highest_NQR_line_MHz": 184}, "Hf2": {"Vzz_1e21_V_per_m2": 11.7, "asymmetry": 0.28, "isotope": "177Hf", "quadrupole_coupling_size_MHz": 950, "highest_NQR_line_MHz": 202}}}, "ground_state": {"method": "r²SCAN", "program": "dft", "energy_above_hull_meV_per_atom": 10, "magnetic_order": "none"}, "notes_on_the_results": {"notes": ["At Hf1 and Hf2, a coarser mesh of k-points may change the gradient by up to a quarter, or by 0.04 × 10²¹ V/m² where it is small."]}, "run_times": {"this_property": ["r²SCAN single point with electric field gradients, 2 runs (8 atoms): 21 s (1,008 k-points) and 48 s (2,160 k-points) on 16 vCPUs (Intel Xeon)."]}}